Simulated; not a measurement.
{"formula": "MgPoO3", "space_group": "Pnma", "property": "electric field gradients and quadrupole couplings", "method": {"name": "r²SCAN", "program": "dft", "known_error": "In our tests on 74 crystals, 83 quadrupole couplings of various elements lay typically 10% from the measured ones, and within 25% four times in five, though small ones can be far off."}, "notes": ["The gradients are for atoms at rest. Vzz is the tensor's principal value of largest size. A coupling is the size of eQVzz/h, for the isotope's tabulated quadrupole moment Q (Stone, IAEA, INDC(NDS)-0833, 2021). A site's number counts its element's sites in the structure's order.", "Spin–orbit coupling is left out, which can move the gradients at and beside Po. In our tests it moved some heavy elements' by next to nothing, and Bi's in Bi₂Se₃ by over half.", "We haven't compared a gradient at Po with measurement, so the known error doesn't cover it.", "The remaining notes are on the crystal's structure and ground state.", "Rough estimates, from structures that learned potentials relaxed, put some other structures of this formula higher, and DFT didn't calculate them.", "Nearly all the compounds of Po from which the hull is built are copies of like elements' compounds, so a missing competing phase is likelier than usual.", "Without spin–orbit coupling, the gap in r²SCAN of a compound of Pb, Bi or Po can be far wider than the real one, as it is in PbTe and Bi₂Te₃.", "With spin–orbit coupling a gap in r²SCAN is usually too narrow, so it needn't be nearer the real one than the gap without."], "caution": "Some of these results are doubtful; see the notes after them.", "values": {"sites": {"Mg": {"Vzz_1e21_V_per_m2": -0.77, "asymmetry": 0.85, "Vzz_axis": "at 13° to its shortest bond (to O)", "isotope": "25Mg", "quadrupole_coupling_size_MHz": 3.73, "highest_NQR_line_MHz": 1.01}, "Po": {"Vzz_1e21_V_per_m2": -31.6, "asymmetry": 0.79}, "O1": {"Vzz_1e21_V_per_m2": 9.04, "asymmetry": 0.03, "isotope": "17O", "quadrupole_coupling_size_MHz": 5.59, "highest_NQR_line_MHz": 1.68}, "O2": {"Vzz_1e21_V_per_m2": 5.81, "asymmetry": 0.11, "isotope": "17O", "quadrupole_coupling_size_MHz": 3.6, "highest_NQR_line_MHz": 1.08}}}, "structure": {"cell": {"a": 5.894, "b": 7.645, "c": 5.352}, "sites": [["Mg", "4a", 0, 0, 0], ["Po", "4c", 0.0426, 0.25, 0.4895], ["O", "4c", 0.4508, 0.25, 0.6402], ["O", "8d", 0.1792, 0.5605, 0.662]], "relaxed_in": "r²SCAN", "starting_structure": "a guess, made by putting other elements into another crystal's structure, with its cell estimated from like compounds, by learned potentials and a fit to DFT's volumes"}, "ground_state": {"method": "r²SCAN", "program": "dft", "energy_above_hull_meV_per_atom": 0, "magnetic_order": "none"}, "notes_on_the_results": {"notes": ["Where the asymmetry is near 1, Vzz's sign and axis say little."]}, "run_times": {"this_property": ["r²SCAN single point with electric field gradients (20 atoms, 160 k-points): 39 s on 4 vCPUs (Intel Xeon)."]}}